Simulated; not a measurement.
{"formula": "C4H12AuN", "space_group": "P4/nmm", "property": "electric field gradients and quadrupole couplings", "method": {"name": "r²SCAN+rVV10", "program": "dft", "known_error": "These runs use's own PAW data, which differ from the ground state's."}, "notes": ["The gradients are for atoms at rest. Vzz is the tensor's principal value of largest size. A coupling is the size of eQVzz/h, for the isotope's tabulated quadrupole moment Q (Stone, IAEA, INDC(NDS)-0833, 2021). A site's number counts its element's sites in the structure's order.", "Spin–orbit coupling is left out, which can move the gradients at and beside Au. In our tests it moved some heavy elements' by next to nothing, and Bi's in Bi₂Se₃ by over half.", "Our tests had no ²H, and no ¹⁴N in a molecule. Where water or a CH₃, NH₃ or NH₄ group turns, a measured coupling is an average, and can be far smaller.", "The remaining notes are on the crystal's structure and ground state.", "In a crystal of molecules, the gap in r²SCAN+rVV10 was typically 35 to 45% narrower than by G₀W₀ in our tests.", "With spin–orbit coupling a gap in r²SCAN+rVV10 is usually too narrow, so it needn't be nearer the real one than the gap without."], "structure": {"origin_choice": 2, "cell": {"a": 7.489, "c": 5.351}, "sites": [["N", "2a", 0.75, 0.25, 0], ["H", "8i", 0.25, 0.0297, 0.0411], ["H", "16k", 0.0918, 0.63, 0.7223], ["Au", "2c", 0.25, 0.25, 0.638], ["C", "8i", 0.25, 0.5879, 0.1623]], "relaxed_in": "r²SCAN+rVV10", "starting_structure": "a measured one from the Crystallography Open Database"}, "values": {"sites": {"N": {"Vzz_1e21_V_per_m2": 0.101, "asymmetry": 0.0, "isotope": "14N", "quadrupole_coupling_size_MHz": 0.05, "highest_NQR_line_MHz": 0.037}, "H1": {"Vzz_1e21_V_per_m2": 2.42, "asymmetry": 0.07, "isotope": "2H", "quadrupole_coupling_size_MHz": 0.167, "highest_NQR_line_MHz": 0.129}, "H2": {"Vzz_1e21_V_per_m2": 2.56, "asymmetry": 0.07, "isotope": "2H", "quadrupole_coupling_size_MHz": 0.177, "highest_NQR_line_MHz": 0.136}, "Au": {"Vzz_1e21_V_per_m2": -0.23, "asymmetry": 0.0, "Vzz_axis": "along c", "isotope": "197Au", "quadrupole_coupling_size_MHz": 3.01, "highest_NQR_line_MHz": 1.51}, "C": {"Vzz_1e21_V_per_m2": 4.08, "asymmetry": 0.05}}}, "ground_state": {"method": "r²SCAN+rVV10", "program": "dft", "energy_above_hull_meV_per_atom": 198, "magnetic_order": "none"}, "notes_on_the_results": {"notes": ["By Löwdin's projections in the DFT code, Au's d orbitals hold 9.91 electrons, and dxy + dx²−y² − (dxz + dyz)/2 − dz² is +0.01, with z along the axis of Vzz. These counts move charge from anions to cations, so they compare only between sites with like neighbours, and to about 0.03 electron. A positive imbalance makes Vzz more positive, but uneven p orbitals, which aren't counted, often outweigh it.", "The gradient at Au is less sure than the known error says. Those of linear gold(I) were 11 to 38% too small, and those of square-planar gold(III) up to 1.9 mm/s off, most of all where the measured one is near zero."]}, "run_times": {"this_property": ["r²SCAN+rVV10 single point with electric field gradients (36 atoms, 175 k-points): 45 s on 4 vCPUs (Intel Xeon).", "r²SCAN+rVV10 single point (36 atoms, 175 k-points): 11 s on 16 vCPUs (Intel Xeon).", "Together these used 5.9 vCPU-minutes."]}}